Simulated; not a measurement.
{"capacitor": "A film of wurtzite GaN (0001), 8 cation planes thick, at the polar bulk's lattice, between Cu(111) electrodes", "model": "It's a periodic stack at 0 K, which starts as one domain with abrupt, coherent interfaces, though the search may move their outermost anions. One slab of the electrode joins the film's top to the next image's bottom, which shorts the capacitor. The cell's area is 61.4 Å², each plane has 7 of the film's cations, and the electrodes are strained onto it. Unless a change is named, the film starts stoichiometric, in whole bilayers. Polarisation is counted from the flat, layered form's, so it points to the metal-polar face.", "method": "Plane-wave PAW DFT in VASP 6.6.1 at 520 eV, with 4 irreducible k-points, Gaussian smearing of 0.15 eV and no spin. For each face the learned potential PET-MAD proposed structures, from a basin-hopping search of the registry and the outermost atoms' places, at one orientation of the electrode. Where it found several low ones, they were ranked by three DFT steps each, in a film of 6 cation planes whose middle was held as in the bulk. The whole stack's atoms and its third cell vector were then relaxed in r²SCAN+rVV10, with PET-MAD proposing the steps. Every other method is a single point on that structure. A barrier is the distance from the Fermi level to the film's band edge, extrapolated to its outermost cations along the straight line of the electrostatic potential at its middle's atoms, whose slope is the field. In a polar (001) fluorite that line is fitted with a tail from each face, which falls to 31% a plane, so its field is the one that the middle would have without the faces' distortions. r²SCAN+rVV10's edges are those of a crystal that repeats the film's middle, on a Γ-centred mesh and without spin–orbit coupling. Each other method's edges are those, moved by its difference from r²SCAN+rVV10 in the bulk. r²SCAN+rVV10, PBEsol, LDA and RPBE, whose gaps are too small, are each self-consistent in the whole stack. The values with HSE06's edges keep r²SCAN+rVV10's potential and Fermi level in the stack. The polarisation is the Berry phase of the crystal that repeats the middle, and the displacement field adds the electrons' response to the film's field, by PBEsol's optical permittivity. A layer's offset is null where it lacks a fifth or more of the bulk's anions. A contact is a pair within 1.2 times the sum of its covalent radii, and isn't a bond where anions lie between two metals.", "known_errors": "These ideal interfaces miss our marks against measured ones, which are rough, oxidised and full of defects. Our 52 barriers with HSE06's edges are a mean of 0.6 eV (28%) off, counting three that we couldn't calculate as wholly wrong, and their changes between electrodes 0.47 eV (94%), with 71% of signs right. In GaN the Fermi level always came out too near the valence band, by up to 1.2 eV. In our own tests, HSE06 in the whole stack differed from its edges alone by a mean of 0.15 eV, and by up to 0.7 (25%). An electrode twice as thick moved two stacks' barriers by up to 0.07 eV (3%), and Quantum ESPRESSO matched VASP's PBEsol barriers to a mean of 0.01 eV (under 1%). The barriers' changes on switching also miss our mark. Eight are a mean of 0.7 eV (130%) from measured ones, which is worse than guessing no change. SrRuO₃'s screening length on BaTiO₃ is 2.1 and 3.4 times two measured ones. An electrode twice as thick moved two stacks' changes by 0.05 eV (14 and 10%). Faces of nearly the same energy can have very different barriers, and the search can miss a lower one. Between HfO₂, Hf₀.₅Zr₀.₅O₂ and ZrO₂ on one electrode, beyond the usual shift between those films, 30% of the barriers differed by over 0.25 eV (14% of their mean), and the worst by 2.5 eV, which can reverse the change on switching. So such a difference may come from the face that was found, and not from the film or electrode.", "numerical_checks": "The relaxation took 5 DFT points, and left a largest force of 0.018 eV/Å. A single point with spin ended with no moment over 0.05 µB. A finer k-mesh moves PBEsol's barriers by up to 0.029 eV (1.5% of its gap), and the voltage across the film from 0.080 to 0.079 V (by 1%).", "the_film's_bulk": {"lattice": "stress-free", "atoms_in_its_cell": 4, "that_cell's_r²SCAN+rVV10_edges_A": [3.181, 3.181, 5.181], "angles_deg": [90.0, 90.0, 120.0], "gaps_eV": {"r²SCAN+rVV10": 2.32, "PBEsol": 1.91, "LDA": 1.96, "RPBE": 2.01, "TASK": 3.0, "HSE06": 3.25}, "the_polar_phase's_r²SCAN+rVV10_polarisation_across_the_film_uC_per_cm2": 133.9, "its_PBEsol_optical_permittivity": 5.9}, "the_electrodes": {"crystal": "fcc Cu", "face": "Cu(111)", "r²SCAN+rVV10_bulk_a_b_c_A": [3.569, 3.569, 3.569], "principal_strains_to_fit_the_film_percent": [-3.7, -3.7], "atomic_planes": 5, "atoms_in_its_first_plane": {"Cu": 12}}, "on_switching": {"about": "The downward state is the upward one inverted. Each polarity has its own lowest interfaces, so these include any change in their bonding or registry, which a real electrode may not follow. The effective screening length is ε₀ times the barrier's change over the displacement field's, and is negative where that bonding outweighs the imperfect screening.", "either_electrode": {"electron_barrier_with_the_polarisation_pointing_away_less_towards_it_eV": {"r²SCAN+rVV10": -0.1, "PBEsol": -0.08, "LDA": -0.06, "RPBE": -0.09, "the_methods_agree_in_sign": "yes", "PBEsol_on_a_finer_k-mesh": -0.08}, "r²SCAN+rVV10_effective_screening_length_A": -0.003}}, "polarised_upwards": {"outcome": "It stays polar, with 100% of the bulk's polarisation across its middle.", "between_the_outermost_cation_planes_A": 18.18, "barriers_at_the_bottom_and_top_eV": {"HSE06's edges on r²SCAN+rVV10's line-up": {"for_electrons": [1.45, 1.55], "for_holes": [1.81, 1.71]}, "r²SCAN+rVV10": {"for_electrons": [1.07, 1.17], "for_holes": [1.25, 1.15]}, "PBEsol": {"for_electrons": [0.82, 0.9], "for_holes": [1.09, 1.01]}, "LDA": {"for_electrons": [0.89, 0.95], "for_holes": [1.08, 1.02]}, "RPBE": {"for_electrons": [0.87, 0.96], "for_holes": [1.15, 1.06]}, "PBEsol_on_a_finer_k-mesh": {"for_electrons": [0.85, 0.93], "for_holes": [1.06, 0.99]}}, "upward_field_in_the_film_MV_per_cm": {"r²SCAN+rVV10": 0.6, "PBEsol": 0.4, "LDA": 0.3, "RPBE": 0.5}, "r²SCAN+rVV10_in_the_middle": {"upward_polarisation_of_its_structure_at_no_field_uC_per_cm2": 134.1, "upward_displacement_field_uC_per_cm2": 134.4, "strain_across_the_film_percent": -0.1}, "r²SCAN+rVV10_cation_planes_from_the_bottom": {"height_A": [0.0, 2.59, 5.18, 7.77, 10.36, 12.95, 15.54, 18.18], "cations'_offset_above_their_layer's_anions_A": [0.65, 0.64, 0.64, 0.64, 0.64, 0.64, 0.64, 0.69], "that_offset_in_the_bulk_A": [0.64, 0.64, 0.64, 0.64, 0.64, 0.64, 0.64, 0.64], "states_at_the_Fermi_level_per_eV_and_cation": [0.013, 0.0021, 0.00029, 7.9e-05, 0.00035, 0.002, 0.015, 0.076], "cations'_mean_Bader_charge_e": [1.59, 1.62, 1.62, 1.62, 1.62, 1.62, 1.61, 1.32]}, "r²SCAN+rVV10_interfaces": {"bottom": {"outermost_cations_to_the_electrode's_first_plane_A": 2.58, "that_plane's_buckling_A": 0.2, "outermost_non-metals'_heights_beyond_those_cations_A": {"N": [0.57, 0.58, 0.63, 0.63, 0.7, 0.71, 0.73]}, "contacts_from_the_film_to_the_electrode": [{"pair": "N–Cu", "per_nm2": 16.3, "shortest_and_mean_A": [1.98, 2.14]}, {"pair": "Ga–Cu", "per_nm2": 21.2, "shortest_and_mean_A": [2.7, 2.86]}], "Bader_charge_of_the_electrode's_nearer_half_e_per_nm2": 3.59, "outermost_non-metals'_mean_Bader_charges_e": {"N": -1.51}, "search": "PET-MAD relaxed 192 structures, and DFT tried 2. In J/m² over the chosen one they had 0.01, 0.00 in r²SCAN+rVV10, roughly, and -0.00, 0.00 on PET-MAD."}, "top": {"outermost_cations_to_the_electrode's_first_plane_A": 2.28, "that_plane's_buckling_A": 0.31, "outermost_non-metals'_heights_beyond_those_cations_A": {"N": [-0.71, -0.71, -0.7, -0.7, -0.68, -0.68, -0.68]}, "contacts_from_the_film_to_the_electrode": [{"pair": "Ga–Cu", "per_nm2": 31.0, "shortest_and_mean_A": [2.45, 2.68]}], "Bader_charge_of_the_electrode's_nearer_half_e_per_nm2": -1.65, "outermost_non-metals'_mean_Bader_charges_e": {"N": -1.57}, "search": "Of 192 structures relaxed on PET-MAD, no other was distinct and low enough to try in DFT."}}, "r²SCAN+rVV10_structure": {"formula": "N56Ga56Cu60", "cell_A": [[-1.591, 8.265, 0.0], [-7.953, 2.755, 0.0], [0.049, -2.923, 31.5]], "only_these_atoms_are_printed": "those from 0.7 Å inside the outermost cations' planes to 3.7 Å outside", "atoms_x_y_z_A": "Cu -2.10 8.08 -2.71; Cu -2.83 5.79 -2.66; Cu -7.64 4.86 -2.62; Cu -4.50 7.58 -2.60; Cu -8.50 9.04 -2.57; Cu -6.90 7.16 -2.57; Cu -1.25 3.91 -2.56; Cu -5.22 5.37 -2.55; Cu -2.07 1.56 -2.53; Cu -6.08 3.10 -2.52; Cu -3.61 3.50 -2.51; Cu -6.12 9.44 -2.51; N -1.68 6.46 -0.73; N -8.05 6.47 -0.71; N -4.86 6.46 -0.70; N -6.45 3.70 -0.63; N -1.68 0.95 -0.63; N -3.27 3.71 -0.58; N -6.45 9.22 -0.57; Ga -6.46 5.54 -0.02; Ga -1.68 8.29 -0.02; Ga -3.27 5.55 -0.01; Ga -8.05 8.30 0.00; Ga -1.68 2.79 0.01; Ga -4.86 8.30 0.01; Ga -4.86 2.79 0.03; N -0.09 0.04 17.48; N -4.87 2.79 17.50; N -4.87 8.30 17.50; N -8.06 8.30 17.51; Ga -3.27 3.71 18.17; Ga -4.88 6.45 18.18; Ga -6.46 9.22 18.18; Ga -1.71 6.48 18.18; Ga -6.46 3.73 18.19; Ga -8.07 6.45 18.19; Ga -1.68 0.95 18.19; Cu -3.35 5.60 20.31; Cu -8.13 4.68 20.37; Cu -5.74 5.14 20.40; Cu -1.77 3.76 20.40; Cu -2.56 7.89 20.42; Cu -4.15 3.30 20.49; Cu -2.57 1.45 20.50; Cu -4.96 7.43 20.51; Cu -7.34 6.98 20.52; Cu -8.92 8.82 20.52; Cu -6.53 2.85 20.54; Cu -6.54 9.27 20.63"}}, "run_times": ["r²SCAN+rVV10 relaxation of the film's bulk crystal in VASP (4 atoms): 376 s on 32 vCPUs (AMD EPYC).", "r²SCAN+rVV10, PBEsol, LDA, RPBE, TASK band edges of the film's bulk crystal in VASP (4 atoms): 32 s on 32 vCPUs (AMD EPYC).", "HSE06 band edges of the film's bulk crystal in VASP (4 atoms): 191 s on 32 vCPUs (AMD EPYC).", "r²SCAN+rVV10 Berry phases and PBEsol optical permittivity of the film's bulk crystal in VASP (4 atoms): 230 s on 32 vCPUs (AMD EPYC).", "r²SCAN+rVV10 relaxation of an electrode's bulk crystal in VASP (4 atoms): 247 s on 16 vCPUs (AMD EPYC).", "search for an interface's structure with the learned potential PET-MAD, 2 runs (116 atoms): 547 to 709 s each on 32 vCPUs (AMD EPYC).", "first relaxation of a capacitor with the learned potential PET-MAD, 3 runs (144 to 172 atoms): 13 to 16 s each on 8 vCPUs (AMD EPYC, Intel Xeon).", "r²SCAN+rVV10 relaxation of a capacitor in VASP, with steps from PET-MAD, 3 runs (144 to 172 atoms): 3,296 to 4,935 s each on 32 vCPUs (AMD EPYC).", "r²SCAN+rVV10 single point of a capacitor in VASP, with Bader charges by critic2 (172 atoms): 2,599 s on 32 vCPUs (AMD EPYC).", "PBEsol, LDA, RPBE single points of a capacitor in VASP (172 atoms): 2,548 s on 32 vCPUs (AMD EPYC).", "PBEsol single point of a capacitor in VASP (172 atoms): 2,261 s on 32 vCPUs (AMD EPYC).", "r²SCAN+rVV10 single point of a capacitor with spin in VASP (172 atoms): 6,023 s on 32 vCPUs (Intel Xeon).", "single points of a capacitor in VASP, with no result: 4,623 s on 32 vCPUs (AMD EPYC).", "r²SCAN+rVV10 band edges and Berry phase of a crystal that repeats the film's middle in VASP (4 atoms): 64 s on 32 vCPUs (AMD EPYC)."]}